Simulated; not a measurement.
{"formula": "TiAuGa2", "space_group": "Cmcm", "property": "optical response and colour of a metal", "method": {"name": "r²SCAN", "program": "dft", "known_error": "In our tests on 21 metals, its reflectance near 633 nm missed the measured one by 4 percentage points in the median, but by 19 to 28 in copper, TiN and AuAl₂, and in an earlier test by 38 in VN."}, "notes": ["The spectrum is that of independent particles, without local fields or spin–orbit coupling. The free electrons' damping isn't calculated, but taken as 0.1 eV. The transitions between bands are smeared by 0.1 eV, and their lifetimes, which would smooth peaks and dips, are left out.", "A reflectance is a flat surface's at normal incidence, and the colour is that of its mirror reflection in daylight. They and ε are means over polarisations. The film is free-standing and has that mean ε, and the sunlight is AM1.5G. The sphere is far smaller than the wavelength, and a value for a range is a mean over photon energy.", "r²SCAN puts the filled d bands of Au too high, so any transitions from them begin too low, in a true metal by some tenths of an eV.", "The lowest plasmon is taken as the first energy at which ε₁ rises through zero with an ε₂ under 2, or under 5 if that zero is sharp. The strongest peak of energy loss can lie far higher. Over 8 eV ε₁ often grazes zero, so the plasmon can be many eV wide, and another zero could have counted. Its energy hasn't been tested against measurement."], "values": {"unscreened_plasma_energy_of_free_electrons_eV": 2.81, "least_unscreened_plasma_energy_over_polarisations_eV": 2.17, "polarisation_of_plasmon_and_onset": "along a", "lowest_plasmon_eV": 13.88, "interband_onset_eV": null, "reflectance_percent": {"450 nm": 52, "550 nm": 55, "633 nm": 58, "650 nm": 58}, "permittivity_at_633_nm": {"ε1": 2.2, "ε2": 28}, "interband_ε2": {"0.5 eV": 50, "0.75 eV": 43, "1 eV": 38, "1.25 eV": 37, "1.5 eV": 30, "2 eV": 27, "3 eV": 19, "5 eV": 10}, "colour_CIELAB": {"L*": 79, "a*": 2, "b*": 3, "C*": 4}, "sunlight_absorbed_by_an_opaque_piece_percent": 43, "daylight_through_a_10_nm_film_percent": 19, "width_of_hyperbolic_range_eV": 0.0, "absorption_of_a_small_sphere_in_water_um2_per_um3": {"400 to 700 nm": 11, "700 to 1350 nm": 3.7}, "mean_interband_ε2_from_800_to_2500_nm": 38}, "structure": {"cell": {"a": 3.107, "b": 11.802, "c": 7.111}, "sites": [["Ti", "4c", 0, 0.0413, 0.25], ["Au", "4c", 0, 0.7444, 0.25], ["Ga", "8f", 0, 0.3904, 0.0525]], "relaxed_in": "r²SCAN", "starting_structure": "a calculated one from the Alexandria database"}, "ground_state": {"method": "r²SCAN", "program": "dft", "energy_above_hull_meV_per_atom": 75, "magnetic_order": "none"}, "notes_on_the_results": {"notes": ["The free electrons' plasma energy is 2.81 eV (3.7 along a, 2.3 along b and 2.2 along c). The plasmon is given for light polarised along a, where the crystal conducts best. That polarisation's ε₁ first rises through zero at 0.58 eV, but with an ε₂ of 42 that is too damped to count as a plasmon. The lowest zero that is sharp, or has little loss, is the plasmon at 13.88 eV.", "Up to 8 eV, the mean ε₂ of the transitions between bands has a local peak of 56 at 0.4 eV. For light polarised along a, the ε₂ of the transitions between bands is already over 1 at 0.3 eV, the lowest energy that is looked at, so no onset is given. A clear window, in which it stays under 1 just above the plasmon, is looked for only where the plasmon lies under 5 eV.", "At 633 nm, by axis, ε is −2.3 + 31i along a, 5.3 + 24i along b and 3.5 + 30i along c. Depending on the polarisation, it reflects 62% along a, 54% along b and 58% along c, a contrast of 8 points.", "The absorption of a small sphere of it in water has no strong, clear peak between 0.5 and 5 eV, but rises to 50 μm² per μm³ by 5 eV. The sphere's plasmon needs ε₁ near −3.5 and a small ε₂.", "From 1.91 eV to 2.80 eV, ε₁ is negative for one polarisation and positive for another, and that is the widest of several such stretches. But to count as hyperbolic it has to be larger in size than ε₂ in both, and no such range is 0.05 eV wide. Within that stretch it comes nearest at 2.16 eV, where ε is −5.7 + 23i along a, 6.3 + 23i along b and 0.19 + 26i along c.", "The remaining notes are on the crystal's structure and ground state.", "The crystal lies 75 meV per atom above another structure of this formula, one from OQMD in space group P4/mmm."]}, "run_times": {"this_property": ["r²SCAN single point with independent-particle optics (8 atoms, 450 k-points, 225-point k-mesh for the optics, 108 bands, k·p interpolation between the k-points): 2.4 min on 4 vCPUs (Intel Xeon)."]}}